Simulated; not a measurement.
{"formula": "Y2RhAuGa4", "space_group": "Amm2", "property": "electric field gradients and quadrupole couplings", "method": {"name": "r²SCAN", "program": "dft", "known_error": "These runs use's own PAW data, which differ from the ground state's."}, "notes": ["The gradients are for atoms at rest. Vzz is the tensor's principal value of largest size. A coupling is the size of eQVzz/h, for the isotope's tabulated quadrupole moment Q (Stone, IAEA, INDC(NDS)-0833, 2021). A site's number counts its element's sites in the structure's order.", "Spin–orbit coupling is left out, which can move the gradients at and beside Au. In our tests it moved some heavy elements' by next to nothing, and Bi's in Bi₂Se₃ by over half.", "At Y1, Y2, Rh, Ga1 and Ga2, a coarser mesh of k-points may change the gradient by up to a quarter, or by 0.04 × 10²¹ V/m² where it is small."], "caution": "Some of these results are doubtful; see the notes after them.", "structure": {"cell": {"a": 6.661, "b": 4.382, "c": 10.156}, "sites": [["Y", "2a", 0, 0, 0], ["Y", "2b", 0.5, 0, 0.172], ["Rh", "2a", 0, 0, 0.2868], ["Au", "2b", 0.5, 0, 0.8808], ["Ga", "4c", 0.1905, 0, 0.7122], ["Ga", "4c", 0.2977, 0, 0.4543]], "relaxed_in": "r²SCAN", "starting_structure": "a calculated one from the Open Quantum Materials Database"}, "values": {"sites": {"Y1": {"Vzz_1e21_V_per_m2": 6.7, "asymmetry": 0.85}, "Y2": {"Vzz_1e21_V_per_m2": -2.16, "asymmetry": 0.52}, "Rh": {"Vzz_1e21_V_per_m2": 4.53, "asymmetry": 0.77}, "Au": {"Vzz_1e21_V_per_m2": 13.6, "asymmetry": 0.23, "Vzz_axis": "along a", "isotope": "197Au", "quadrupole_coupling_size_MHz": 179, "highest_NQR_line_MHz": 90.5}, "Ga1": {"Vzz_1e21_V_per_m2": 6.5, "asymmetry": 0.48, "isotope": "69Ga", "quadrupole_coupling_size_MHz": 26.9, "highest_NQR_line_MHz": 13.9}, "Ga2": {"Vzz_1e21_V_per_m2": -3.15, "asymmetry": 0.46, "isotope": "69Ga", "quadrupole_coupling_size_MHz": 13.0, "highest_NQR_line_MHz": 6.73}}}, "ground_state": {"method": "r²SCAN", "program": "dft", "energy_above_hull_meV_per_atom": 44, "magnetic_order": "none"}, "notes_on_the_results": {"notes": ["By Löwdin's projections in the DFT code, Au's d orbitals hold 9.48 electrons, and dxy + dx²−y² − (dxz + dyz)/2 − dz² is 0.00, with z along the axis of Vzz. These counts move charge from anions to cations, so they compare only between sites with like neighbours, and to about 0.03 electron. A positive imbalance makes Vzz more positive, but uneven p orbitals, which aren't counted, often outweigh it.", "The gradient at Au is less sure than the known error says. Those of linear gold(I) were 11 to 38% too small, and those of square-planar gold(III) up to 1.9 mm/s off, most of all where the measured one is near zero.", "Where the asymmetry is near 1, Vzz's sign and axis say little."]}, "run_times": {"this_property": ["r²SCAN single point with electric field gradients (8 atoms, 2,560 k-points): 1.8 min on 4 vCPUs (Intel Xeon).", "r²SCAN single point with electric field gradients on a coarser k-mesh as a check (8 atoms, 1,350 k-points): 32 s on 4 vCPUs (AMD EPYC).", "r²SCAN single point (8 atoms, 600 k-points): 41 s on 4 vCPUs (AMD EPYC).", "Together these used 12 vCPU-minutes."]}}